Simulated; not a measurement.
{"formula": "CaZrO3", "space_group": "Pnma", "property": "refractive index and optical absorption", "method": {"name": "r²SCAN by independent particles, moved to HSE06's gap, without excitons, local fields, phonons or spin–orbit coupling", "program": "dft", "known_error": "In our tests on 54 crystals with direct gaps over 1.2 eV, it missed the refractive index measured below the gap by 3% on average, while Abbe numbers were about a quarter too high, and absorption near the edge was often only half the measured."}, "notes": ["The remaining notes are on the crystal's structure and ground state.", "The gap in r²SCAN is typically 20 to 30% too narrow, by our tests."], "caution": "The crystal's structure or ground state is in some doubt; see the notes after the results.", "values": {"refractive_index_at_long_wavelengths": 1.99, "electronic_permittivity": 3.95, "refractive_index_at_589_nm": 2.02, "refractive_index_at_589_nm_by_polarisation": {"along a": 2.03, "along b": 2.01, "along c": 2.03}, "birefringence_at_long_wavelengths": 0.017, "birefringence_at_589_nm": 0.018, "abbe_number": 38, "onset_of_direct_absorption_at_1_per_μm_eV": 5.78, "onset_above_band_gap_eV": 0.14, "onset_of_direct_absorption_at_10_per_μm_eV": 6.0, "direct_absorption_at_589_nm_per_μm": 0, "efficiency_of_an_ideal_solar_cell_0.5_μm_thick_by_direct_absorption_percent": 0.0}, "measured": ["Measured: refractive index 2.05 (orthorhombic perovskite, at 589 nm, least principal value).", "Measured: refractive index 2.06 (orthorhombic perovskite, at 589 nm, greatest principal value)."], "structure": {"cell": {"a": 5.77, "b": 8.013, "c": 5.579}, "sites": [["Ca", "4c", 0.0516, 0.25, 0.4861], ["Zr", "4a", 0, 0, 0], ["O", "4c", 0.4583, 0.25, 0.6079], ["O", "8d", 0.2002, 0.5573, 0.6976]], "relaxed_in": "r²SCAN", "starting_structure": "a measured one from the Crystallography Open Database"}, "ground_state": {"method": "r²SCAN", "program": "dft", "energy_above_hull_meV_per_atom": 0, "magnetic_order": "none"}, "notes_on_the_results": {"notes": ["Every transition is moved up by 1.06 eV, which makes the least direct gap 5.64 eV, as in HSE06. That is also its band gap.", "The transition across r²SCAN's least direct gap, at Γ, is weak: its Kane energy 2|p|²/m is 0.52 eV, as a mean over polarisations (1.5 along a, 0.00 along b and 0.00 along c). The first transition at that point whose mean Kane energy is 1 eV or more lies 0.21 eV higher.", "Some polarisation reaches 1 per μm at 5.70 eV, and at 5.82 eV all of them do, a spread of 0.13 eV. By axis, it is first reached at 5.70 eV along a, 5.81 eV along b and 5.82 eV along c.", "Up to 13 eV, the mean ε₂, smoothed, has peaks of 6.6 at 7.8 eV, 5.3 at 9.5 eV and 5.1 at 11.2 eV.", "The onsets share the error of HSE06's gap. In our tests on crystals other than halides to which it gave 4 to 6 eV, HSE06 missed 14 measured band gaps by 0.4 eV on average, nearly always too narrow, and 28 edges of absorption by as much, either way.", "The remaining notes are on the crystal's structure and ground state.", "Learned potentials relaxed some other structures of this formula and put them higher, and DFT didn't calculate them, so one may still be lower."]}, "run_times": {"this_property": ["HSE06 single point with band energies (20 atoms, 24 k-points, bands at 2 k-points): 58 s on 16 vCPUs (Intel Xeon).", "r²SCAN single point with independent-particle optics, 2 runs (20 atoms, 72 k-points): 21 s (1 k-point for the optics, 77 empty bands) and 7.3 min (98 empty bands) on 4 vCPUs.", "Together these used 46 vCPU-minutes."]}}